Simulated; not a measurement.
{"formula": "PuIr2", "space_group": "Fd-3m", "property": "Mössbauer parameters", "of": {"nucleus": "193Ir"}, "method": {"name": "r²SCAN", "program": "dft", "known_error": "These runs use the DFT code's usual PAW data, as the ground state did."}, "notes": ["The hyperfine field rests on the calculated magnetic order, leaves out its orbital and dipolar parts, which can be as large, and isn't given as a value. It has hardly been tested at this nucleus, and may be several times off.", "Spin–orbit coupling is left out, which can move the gradients at and beside Pu and Ir. In our tests it moved some heavy elements' by next to nothing, and Bi's in Bi₂Se₃ by over half.", "The gradients are those of the magnetic state, whose order, uneven filling of the orbitals or slight distortion can give a site a gradient or an asymmetry that the structure's symmetry forbids.", "A range runs over a site's atoms, which the magnetic state makes differ.", "The remaining notes are on the crystal's structure and ground state.", "A partly filled 5f shell has several states in r²SCAN, and a calculation can end in one that is up to 0.1 eV per atom above the lowest, with another gap and another ranking of the magnetic orders. In our tests, r²SCAN's volumes for metals with moments on plutonium ran from 6% too small to 10% too large.", "The ground state's moments on plutonium are the spins alone, without the orbital moments that spin–orbit coupling brings. The real moments on plutonium, and their order, may be quite different, and in many such metals they vanish.", "DFT can miss strong correlation in the 5f bands of plutonium, so the real states at the Fermi level may be quite different.", "r²SCAN can give a metal moments that are too large, or that the real one lacks, and can choose the wrong order."], "caution": "The crystal's structure or ground state is in some doubt; see the notes after the results.", "values": {"sites": {"Ir": {"isomer_shift_mm_per_s": {"from": 1.15, "to": 1.18}, "quadrupole_splitting_mm_per_s": {"from": -3.82, "to": -3.58}, "Vzz_1e21_V_per_m2": {"from": -24.8, "to": -23.2}, "asymmetry": {"from": 0.0, "to": 0.03}, "Vzz_axis": "along ⟨111⟩", "contact_hyperfine_field_T": null}}}, "structure": {"origin_choice": 2, "cell": {"a": 7.562}, "sites": [["Pu", "8a", 0.125, 0.125, 0.125], ["Ir", "16d", 0.5, 0.5, 0.5]], "relaxed_in": "r²SCAN", "starting_structure": "a measured one from the Crystallography Open Database"}, "ground_state": {"method": "r²SCAN", "program": "dft", "energy_above_hull_meV_per_atom": 0, "magnetic_order": "antiferromagnetic"}, "notes_on_the_results": {"notes": ["The parameters are for atoms at rest. Velocities are for the γ ray of 73 keV. The splitting has the sign of eQVzz, for the ground level's tabulated quadrupole moment Q of +751 mb (Stone, IAEA, INDC(NDS)-0833, 2021).", "At Ir the calculation gives a contact hyperfine field of size 0.0 to 21.2 T.", "By Löwdin's projections in the DFT code, Ir's d orbitals hold 7.88 electrons, and dxy + dx²−y² − (dxz + dyz)/2 − dz² is +0.20, with z along the axis of Vzz. These counts move charge from anions to cations, so they compare only between sites with like neighbours, and to about 0.03 electron. A positive imbalance makes Vzz more positive, but uneven p orbitals, which aren't counted, often outweigh it.", "The isomer shift is against Ir metal, from the density at the nucleus by a straight line that is fitted to the measured shifts of 7 sites. So few sites make the known error itself unsure, and five of them are complex ions, which we calculated in salts of our own choice.", "The remaining notes are on the crystal's structure and ground state.", "In its magnetic order, a distortion strains the crystal by up to 0.6%, which is averaged out in the structure that is given."]}, "run_times": {"this_property": ["r²SCAN single point with electric field gradients (12 atoms, 864 k-points, spin-polarised): 2.3 min on 16 vCPUs (Intel Xeon).", "r²SCAN single point with electric field gradients on a coarser k-mesh as a check (12 atoms, 500 k-points, spin-polarised): 5.0 min on 4 vCPUs (Intel Xeon).", "r²SCAN single point (12 atoms, 500 k-points, spin-polarised): 46 s on 16 vCPUs (AMD EPYC).", "Together these used 69 vCPU-minutes."]}}